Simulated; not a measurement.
{"formula": "SiO2", "space_group": "P3_221", "property": "a dopant's or impurity's charge states, levels and formation energy", "of": {"defect": "Se on O's site"}, "series": ["Guests on O's site in SiO2 (P3_221)", "Se on O's site in different crystals"], "results": {"r²SCAN": {"method": {"name": "r²SCAN supercell at one k-point, searched from several starting structures in PBEsol, with more supplied afterwards, corrected for its size, and set against HSE06's band edges, with the energies of the states that are stable or nearly so from a larger supercell of 162 atoms", "program": "VASP 6.6.1 for the supercells and the alignment of the band edges, and our DFT code for the host's permittivities, gap in HSE06 and competing phases, with our own scripts for the search, the relaxations and the size correction", "known_error": "As it's run here, against 16 measured levels of s and p elements on a site (12 in Si or Ge), this method was 0.09 eV off on average, or 7% of the gap (34% at worst), where guessing mid-gap is 31% off. That passed our mark. It gave no value for 2 more. The tests of the method as it's run here weren't blind: the calculation, and our rules for which values count, were refined after results on those cases had been seen, though nothing was fitted to them. Formation energies were checked only for 8 interstitial 3d metals in Si, and were 0.43 eV (16%) from measured ones on average, and mostly too low.", "formation_energies": "They are VASP's, all lowered by 0.17 eV, which is our DFT code's difference from it on single points at a charge of 0, each with its own elements. That is because VASP's PAW files here are lighter."}, "values": {"host_band_gap_in_HSE06_eV": 7.79, "stable_charges": [2, 1, 0, -2], "transition_levels": [{"charges": "+2/+1", "above_valence_band_eV": 1.1, "below_conduction_band_eV": 6.69}, {"charges": "+1/0", "above_valence_band_eV": 2.18, "below_conduction_band_eV": 5.61}, {"charges": "0/-2", "above_valence_band_eV": 7.25, "below_conduction_band_eV": 0.54}], "formation_energy_with_fermi_level_at_valence_band_top_eV": {"+2": -1.97, "+1": -0.87, "0": 1.31, "-1": 9.2, "-2": 15.82}, "formation_energy_with_fermi_level_in_mid_gap_eV": 1.31, "growth_for_these_energies": {"favours_the_defect": "most", "chemical_potentials_from_elements_at_0_K_eV": {"Se": -0.77, "O": -4.53}, "in_equilibrium_with": ["solid SiSe₂ from the Materials Project"]}, "unpaired_electrons": {"+2": 2, "+1": 1, "0": 0, "-2": 0}, "capture_of_a_carrier": {"charge_before": 1, "captures": "electron", "zero_phonon_line_eV": 5.61, "relaxation_energy_eV": 0.99, "mean_phonon_energy_meV": 85, "huang_rhys_factor": 11.7, "classical_barrier_to_nonradiative_capture_eV": 5.4, "emission_peak_if_radiative_eV": 4.62, "emission_width_at_300_K_eV": 0.71}}, "bader_charges": {"method": "Bader's partition of r²SCAN's density in our DFT code, on VASP's structures and spins, in units of e. They are usually much smaller than formal charges.", "by_the_cell's_charge": {"+2": {"guest": 0.01, "atom_that_it_replaces": -1.68, "nearest_neighbours": [{"element": "Si", "count": 1, "mean_charge": 3.23, "in_the_perfect_crystal": 3.37}, {"element": "O", "count": 1, "mean_charge": -1.66, "in_the_perfect_crystal": -1.68}]}, "+1": {"guest": -0.69, "atom_that_it_replaces": -1.68, "nearest_neighbours": [{"element": "Si", "count": 2, "mean_charge": 3.24, "in_the_perfect_crystal": 3.37}]}, "0": {"guest": -1.35, "atom_that_it_replaces": -1.68, "nearest_neighbours": [{"element": "Si", "count": 2, "mean_charge": 3.22, "in_the_perfect_crystal": 3.37}]}, "−2": {"guest": -1.34, "atom_that_it_replaces": -1.68, "nearest_neighbours": [{"element": "Si", "count": 1, "mean_charge": 3.14, "in_the_perfect_crystal": 3.37}]}}}, "second_code": {"method": "Our DFT code repeated the stable states in r²SCAN as single points on VASP's structures and spins, with its own PAW files and its own energies of the elements. It then searched each for a lower electronic state, with the spin free and the atoms held. The structures, the band edges, any change in a larger supercell and any hydrogen-like estimate are taken from the first calculation, so those aren't checked.", "levels_above_valence_band": {"(+2/+1)": {"VASP_eV": 1.1, "dft_eV": 1.14, "difference_as_percent_of_the_gap": 0.4}, "(+1/0)": {"VASP_eV": 2.18, "dft_eV": 2.19, "difference_as_percent_of_the_gap": 0.2}, "(0/−2)": {"VASP_eV": 7.25, "dft_eV": 7.25, "difference_as_percent_of_the_gap": -0.1}}, "formation_energy_from_the_elements_in_mid_gap": {"VASP_eV": 5.24, "dft_eV": 5.07, "difference_as_percent": -3.2}, "search_by_charge": {"+2": "It found no state more than 0.05 eV lower.", "+1": "It found no state more than 0.05 eV lower.", "0": "It found no state more than 0.05 eV lower.", "−2": "It found no state more than 0.05 eV lower."}}, "g0w0": {"method": "Our DFT code ran G₀W₀ from r²SCAN, without spin–orbit coupling, on the host's own cell, with a k-mesh of 3×3×3, and on the defect's closed shells, with the supercell's 72 sites and one k-point. A closed shell's quasiparticle gives the level with the atoms held, and our own code corrects that for the cell's size, taking its charge as a point. VASP's energy of the relaxation that follows is added where an electron leaves, and subtracted where one arrives. A level that takes several electrons at once is the mean of its steps. These levels weren't converged in the cell's size or checked against measurements, and a d or f level can depend strongly on the functional from which G₀W₀ starts.", "host's_gap_eV": 9.7, "levels": {"(+1/0)": {"r²SCAN's_level_as_percent_of_HSE06's_gap": 28, "G₀W₀'s_level_above_its_valence_band_eV": 3.21, "as_percent_of_its_gap": 33, "steps": [{"from_charge": 0, "to_charge": 1, "G₀W₀'s_level_with_the_atoms_held_eV": 2.39, "r²SCAN's_relaxation_energy_eV": 0.9, "change_in_a_larger_supercell_eV": -0.07}]}}}}, "HSE06": {"method": {"name": "HSE06 supercell at one k-point, with the atoms relaxed from where r²SCAN left them after a search in PBEsol, and also from where the other hybrid did, and from the structures that were supplied afterwards, and corrected for its size, with r²SCAN's changes of energy in a larger supercell of 162 atoms", "program": "Our DFT code, after the semilocal runs in VASP 6.6.1, with our own scripts for the search, the relaxations and the size correction", "known_error": "As it's run here, against 18 measured levels of s and p elements on a site (13 in Si or Ge), this method was 0.08 eV off on average, or 9% of the gap (36% at worst), and mostly too high, where guessing mid-gap is 32% off. That passed our mark. The tests of the method as it's run here weren't blind: the calculation, and our rules for which values count, were refined after results on those cases had been seen, though nothing was fitted to them."}, "values": {"host_band_gap_eV": 7.82, "stable_charges": [2, 1, 0, -2], "transition_levels": [{"charges": "+2/+1", "above_valence_band_eV": 1.09, "below_conduction_band_eV": 6.74}, {"charges": "+1/0", "above_valence_band_eV": 2.12, "below_conduction_band_eV": 5.71}, {"charges": "0/-2", "above_valence_band_eV": 7.28, "below_conduction_band_eV": 0.54}], "capture_of_a_carrier": {"charge_before": 1, "captures": "electron", "zero_phonon_line_eV": 5.71, "relaxation_energy_eV": 1.01, "mean_phonon_energy_meV": 87, "huang_rhys_factor": 11.6, "classical_barrier_to_nonradiative_capture_eV": 5.45, "emission_peak_if_radiative_eV": 4.69, "emission_width_at_300_K_eV": 0.72}}}, "DD-RSH-CAM": {"method": {"name": "DD-RSH-CAM supercell at one k-point, with the atoms relaxed from where r²SCAN left them after a search in PBEsol, and also from where the other hybrid did, and from the structures that were supplied afterwards, and corrected for its size, with r²SCAN's changes of energy in a larger supercell of 162 atoms", "program": "Our DFT code, after the semilocal runs in VASP 6.6.1, with our own scripts for the search, the relaxations and the size correction", "known_error": "As it's run here, against 16 measured levels of s and p elements on a site (13 in Si or Ge), this method was 0.10 eV off on average, or 10% of the gap (42% at worst), and mostly too high, where guessing mid-gap is 31% off. That passed our mark. It gave no value for 2 more. The tests of the method as it's run here weren't blind: the calculation, and our rules for which values count, were refined after results on those cases had been seen, though nothing was fitted to them."}, "values": {"host_band_gap_eV": 10.96, "stable_charges": [2, 1, 0, -2], "transition_levels": [{"charges": "+2/+1", "above_valence_band_eV": 3.08, "below_conduction_band_eV": 7.89}, {"charges": "+1/0", "above_valence_band_eV": 4.04, "below_conduction_band_eV": 6.92}, {"charges": "0/-2", "above_valence_band_eV": 9.88, "below_conduction_band_eV": 1.09}], "capture_of_a_carrier": {"charge_before": 1, "captures": "electron", "zero_phonon_line_eV": 6.92, "relaxation_energy_eV": 1.06, "mean_phonon_energy_meV": 91, "huang_rhys_factor": 11.7, "classical_barrier_to_nonradiative_capture_eV": 8.08, "emission_peak_if_radiative_eV": 5.86, "emission_width_at_300_K_eV": 0.75}}}}, "agreement": "The functionals r²SCAN, HSE06 and DD-RSH-CAM agree that this defect can turn positive (a donor level) or negative (an acceptor level), and that it is stable at a charge of +2, +1, 0 and −2. A level counts here however deep it is, and needn't dope the crystal. Of the levels that can be compared, (+2/+1) differs most: r²SCAN, HSE06 and DD-RSH-CAM put it 14%, 14% and 28% of the way up their gaps, and differ by 14% of the gap. These results aren't independent: they share the structures that were supplied, the hybrids otherwise start from r²SCAN's structures and spins, or from each other's, and try no other charge, and r²SCAN takes HSE06's band edges.", "formation_energy_from_the_elements_in_mid_gap": {"about": "The guest comes from its element at 0 K, and any atom that it replaces returns to its own, so no compound limits their chemical potentials. The Fermi level is in the middle of HSE06's gap, and each method has its own lowest charge there. The elements have r²SCAN's structures and magnetic orders in each method, but for weak moments and moves worth under 0.05 eV, and any change that r²SCAN found in a larger supercell is added in each, unless the notes on HSE06 say otherwise. Unless it's noted otherwise, the r²SCAN and rev-vdW-DF2 values are VASP's, shifted by our DFT code's difference from it on single points in r²SCAN. The HSE06 value comes from the same code and supercells as its levels, with no dispersion forces. The rev-vdW-DF2 value comes from single points in VASP on r²SCAN's structures and spins, at each charge within 0.5 eV of the lowest in r²SCAN. HSE06's and rev-vdW-DF2's formation energies haven't been checked against measurements.", "r²SCAN": {"program": "VASP, shifted towards our DFT code", "charge": 0, "energy_eV": 5.07}, "HSE06": {"program": "our DFT code", "charge": 0, "energy_eV": 5.04, "by_charge_with_fermi_level_at_valence_band_top_eV": {"+2": 1.84, "+1": 2.92, "0": 5.04, "−2": 19.6}}, "rev-vdW-DF2": {"program": "VASP, shifted towards our DFT code", "charge": 0, "energy_eV": 4.93}, "agreement": {"on_the_sign": "they agree", "spread_eV": 0.14, "spread_as_percent_of_the_mean_size": 3}}, "explaining_quantities": {"about": "These are for the first supercell, and the charges that came out stable, except those whose energy is only an estimate. Each functional relaxes from the last one's structure, and stops once it's predicted to gain under 8 meV more (16 in r²SCAN, after its first step), so distances may be a few hundredths of an Å off its own minimum, or still the last one's. One k-point can split bonds that should be equal, by as much as 6% for a soft centre in a narrow gap, and so a splitting of that size doesn't show a real distortion. A guest's move off its site may be false too. Orbitals are Kohn–Sham ones at the supercell's one k-point, which misses the band edges, and count from that functional's own valence-band top with no correction for the cell's charge, so they aren't transition levels. The nearest atoms needn't all be bonded.", "host_band_edges_on_r²SCAN's_structure_with_the_mean_potentials_aligned": {"r²SCAN": {"valence_band_top_eV": 0.0, "conduction_band_bottom_eV": 6.6}, "HSE06": {"valence_band_top_eV": -0.89, "conduction_band_bottom_eV": 6.9}}, "host_static_permittivity_in_r²SCAN_principal_values": [4.4, 4.4, 4.6], "r²SCAN": {"moments_and_shares": "within VASP's atomic spheres", "nearest_atoms_of_the_replaced_atom_Å": {"Si": [1.61, 1.62]}, "by_charge": {"+2": {"nearest_atoms_Å": {"Si": [2.32], "O": [2.83, 2.84]}, "guest_off_its_site_Å": 0.78, "largest_move_of_a_host_atom_Å": 1.43, "the_cell's_moment_μB": 2, "moment_on_the_guest_μB": 1.08, "highest_filled_orbital": {"eV": 0.12, "percent_on_the_guest": 28}, "lowest_empty_orbital": {"eV": 2.04, "percent_on_the_guest": 79}}, "+1": {"nearest_atoms_Å": {"Si": [2.28, 2.3]}, "guest_off_its_site_Å": 0.75, "largest_move_of_a_host_atom_Å": 0.55, "the_cell's_moment_μB": 1, "moment_on_the_guest_μB": 0.53, "highest_filled_orbital": {"eV": 0.05, "percent_on_the_guest": 39}, "lowest_empty_orbital": {"eV": 1.72, "percent_on_the_guest": 75}}, "0": {"nearest_atoms_Å": {"Si": [2.17, 2.2]}, "guest_off_its_site_Å": 0.71, "largest_move_of_a_host_atom_Å": 0.54, "the_cell's_moment_μB": 0, "highest_filled_orbital": {"eV": 1.93, "percent_on_the_guest": 75}, "lowest_empty_orbital": {"eV": 7.13, "percent_on_the_guest": 3}}, "-2": {"nearest_atoms_Å": {"Si": [2.09], "O": [2.85]}, "guest_off_its_site_Å": 0.66, "largest_move_of_a_host_atom_Å": 1.67, "the_cell's_moment_μB": 0, "highest_filled_orbital": {"eV": 3.69, "percent_on_the_guest": 75}, "lowest_empty_orbital": {"eV": 7.14, "percent_on_the_guest": 2}}}}, "HSE06": {"moments_and_shares": "Hirshfeld's and Voronoi's, in our DFT code", "nearest_atoms_of_the_replaced_atom_Å": {"Si": [1.61, 1.61]}, "by_charge": {"+2": {"nearest_atoms_Å": {"Si": [2.33], "O": [2.84, 2.84]}, "guest_off_its_site_Å": 0.77, "largest_move_of_a_host_atom_Å": 1.44, "the_cell's_moment_μB": 2, "moment_on_the_guest_μB": 1.58, "highest_filled_orbital": {"eV": 0.26, "percent_on_the_guest": 35}, "lowest_empty_orbital": {"eV": 3.27, "percent_on_the_guest": 76}}, "+1": {"nearest_atoms_Å": {"Si": [2.28, 2.29]}, "guest_off_its_site_Å": 0.76, "largest_move_of_a_host_atom_Å": 0.54, "the_cell's_moment_μB": 1, "moment_on_the_guest_μB": 0.76, "highest_filled_orbital": {"eV": 0.28, "percent_on_the_guest": 43}, "lowest_empty_orbital": {"eV": 2.93, "percent_on_the_guest": 72}}, "0": {"nearest_atoms_Å": {"Si": [2.18, 2.19]}, "guest_off_its_site_Å": 0.74, "largest_move_of_a_host_atom_Å": 0.53, "the_cell's_moment_μB": 0, "highest_filled_orbital": {"eV": 2.24, "percent_on_the_guest": 70}, "lowest_empty_orbital": {"eV": 8.34, "percent_on_the_guest": 2}}, "-2": {"nearest_atoms_Å": {"Si": [2.09], "O": [2.84]}, "guest_off_its_site_Å": 0.64, "largest_move_of_a_host_atom_Å": 1.68, "the_cell's_moment_μB": 0, "highest_filled_orbital": {"eV": 4.08, "percent_on_the_guest": 68}, "lowest_empty_orbital": {"eV": 8.35, "percent_on_the_guest": 1}}}}, "DD-RSH-CAM": {"moments_and_shares": "Hirshfeld's and Voronoi's, in our DFT code", "nearest_atoms_of_the_replaced_atom_Å": {"Si": [1.59, 1.59]}, "by_charge": {"+2": {"nearest_atoms_Å": {"Si": [2.32], "O": [2.86, 2.88]}, "guest_off_its_site_Å": 0.75, "largest_move_of_a_host_atom_Å": 1.49, "the_cell's_moment_μB": 2, "moment_on_the_guest_μB": 1.65, "highest_filled_orbital": {"eV": 0.63, "percent_on_the_guest": 47}, "lowest_empty_orbital": {"eV": 6.32, "percent_on_the_guest": 78}}, "+1": {"nearest_atoms_Å": {"Si": [2.28, 2.28]}, "guest_off_its_site_Å": 0.75, "largest_move_of_a_host_atom_Å": 0.57, "the_cell's_moment_μB": 1, "moment_on_the_guest_μB": 0.81, "highest_filled_orbital": {"eV": 0.76, "percent_on_the_guest": 55}, "lowest_empty_orbital": {"eV": 6.03, "percent_on_the_guest": 74}}, "0": {"nearest_atoms_Å": {"Si": [2.18, 2.19]}, "guest_off_its_site_Å": 0.76, "largest_move_of_a_host_atom_Å": 0.56, "the_cell's_moment_μB": 0, "highest_filled_orbital": {"eV": 3.02, "percent_on_the_guest": 73}, "lowest_empty_orbital": {"eV": 11.5, "percent_on_the_guest": 2}}, "-2": {"nearest_atoms_Å": {"Si": [2.09], "O": [2.93]}, "guest_off_its_site_Å": 0.63, "largest_move_of_a_host_atom_Å": 1.68, "the_cell's_moment_μB": 0, "highest_filled_orbital": {"eV": 4.94, "percent_on_the_guest": 71}, "lowest_empty_orbital": {"eV": 11.54, "percent_on_the_guest": 1}}}}}, "structure": {"host": {"relaxed_in": "r²SCAN", "relaxed_by": "our DFT code", "cell": {"a": 4.92, "c": 5.416}, "sites": [["Si", "3a", 0.4689, 0, "2/3"], ["O", "6c", 0.1439, 0.7308, 0.5489]], "starting_structure": "a measured one from the Crystallography Open Database"}, "defect_in_r²SCAN": {"supercell_vectors_Å": [[-4.92, -8.521, 0.0], [-9.839, 0.0, 0.0], [0.0, 0.0, -10.832]], "the_16_nearest_atoms_from_the_guest_by_charge_Å": {"+2": [["Si", 1.83, 1.14, 0.87], ["O", -2.34, 1.54, -0.45], ["O", -0.38, -1.21, -2.54], ["O", -2.27, 0.27, 1.83], ["O", 1.08, 2.38, 1.49], ["O", -1.64, -2.19, 1.26], ["O", 0.13, -2.98, -0.6], ["O", 2.65, 1.47, -0.47], ["O", -0.36, 2.65, -1.72], ["Si", 0.55, -2.42, -2.03], ["Si", -1.77, -1.13, 2.49], ["O", 2.61, 0.28, 1.94], ["O", -0.3, -0.91, 3.13], ["O", 2.06, -1.91, -2.01], ["Si", -3.28, 0.9, 0.72], ["Si", -0.78, -3.43, 0.68]], "+1": [["Si", 1.84, 1.17, 0.65], ["Si", 0.62, -1.63, -1.5], ["O", 1.04, 2.44, 1.18], ["O", -0.31, -1.11, -2.69], ["O", -2.42, 1.57, -0.59], ["O", 0.16, -2.91, -0.67], ["O", -2.51, 0.22, 1.7], ["O", -1.77, -2.24, 1.1], ["O", -0.45, -0.88, 2.93], ["O", 2.7, 1.47, -0.67], ["O", 2.58, 0.35, 1.78], ["O", -0.37, 2.58, -1.86], ["Si", -1.92, -1.15, 2.31], ["O", 2.16, -1.63, -1.91], ["Si", -3.4, 0.91, 0.52], ["Si", -0.84, -3.42, 0.52]], "0": [["Si", 1.75, 1.12, 0.62], ["Si", 0.58, -1.57, -1.43], ["O", 1.01, 2.44, 1.18], ["O", -0.32, -1.2, -2.72], ["O", 0.11, -2.94, -0.7], ["O", -2.5, 1.64, -0.59], ["O", -2.55, 0.23, 1.69], ["O", -1.82, -2.26, 1.14], ["O", 2.69, 1.46, -0.65], ["O", 2.6, 0.41, 1.79], ["O", -0.54, -0.85, 3.02], ["Si", -1.95, -1.14, 2.31], ["O", 2.12, -1.64, -1.88], ["O", -0.43, 2.68, -1.87], ["Si", -0.86, -3.41, 0.52], ["Si", -3.43, 0.93, 0.52]], "-2": [["Si", 1.48, 1.26, 0.78], ["O", 0.21, -2.84, -0.09], ["O", -0.35, -1.51, -2.44], ["O", 0.67, 2.61, 1.25], ["O", -1.86, -1.98, 1.55], ["Si", 0.66, -2.59, -1.65], ["O", -2.42, 2.01, -0.24], ["O", 2.63, 1.76, -0.29], ["O", 2.11, -1.77, -1.62], ["O", 2.4, 0.72, 2.08], ["O", -2.52, 0.61, 2.03], ["Si", -1.93, -0.77, 2.62], ["O", -0.54, -0.48, 3.36], ["Si", -0.91, -3.17, 0.99], ["O", -0.25, 3.18, -1.38], ["Si", -1.86, -1.14, -2.83]]}}}, "notes": {"on all the methods": ["Charges from +2 to −2 were calculated, in a supercell of 72 atoms whose images lie 9.8 Å apart. There, at one mean-value k-point, away from Γ, VASP relaxed 63 defect structures with PBEsol, and then, with r²SCAN, the best at each charge that the defect held. A relaxation stops, often at its first step in the second functional, once it is predicted to gain under 4 meV more in the first or 8 meV in the second (16 after its first step), and that gain is counted. One that runs out of steps may have up to 50 meV left. The size correction (after Kumagai and Oba) uses a static permittivity of 4.4 to 4.6 by axis. Of the structures in PBEsol, 32 began from random distortions, at charges of +2, +1, 0 and −2, and four of these came to no usable end. Where PBEsol left other forms near the best there, the lowest few were relaxed in r²SCAN too. Last, six in PBEsol began from the best structure of a nearby charge. That stage, with its finds carried to nearby charges, lowered the first supercell's own state by 0.17 eV at −2. Since the first supercell's size can decide between close structures, three more of them, at charges of +2 and −2, were relaxed in r²SCAN in a larger one too. No clearly lower state came of that. After all that, three more structures were supplied, since other runs of ours suggested a lower state or a further stable charge. At +2, −1 and −2 there were three from a separate search of ours for the same defect, in r²SCAN and HSE06, whose moves of the atoms were copied from a wider supercell. Each was relaxed in r²SCAN in the first supercell and, if it was sound there, in the larger one, which decides. That lowered r²SCAN's own state by 1.07 eV at +2, 0.21 eV at −1 and 0.80 eV at −2. No such find was supplied at other charges, whose changes in the larger supercell stay as they were.", "At a charge of −2 even the tetrahedra far from the defect turn, though they keep their bonds, so the energy there depends more than usual on the cell's size.", "An electron that might trap itself beside it wasn't sought.", "Only the nearest neighbours are listed, so longer bonds may be left out.", "Every value leaves out spin–orbit coupling, which in r²SCAN hardly changes the host's gap.", "The host was relaxed with its symmetry kept. On a coarser k-mesh that both codes took, VASP's gap with the supercell's PAW files differs from our DFT code's in HSE06 by −0.005 eV (−0.1%), and in DD-RSH-CAM by −0.001 eV (+0.0%).", "DD-RSH-CAM's share of exact exchange comes from the electronic permittivity in r²SCAN, and wasn't made self-consistent. Fitted to the screening in the random-phase approximation on r²SCAN's bands, its inverse range is 1.42 Å⁻¹.", "The search can still miss a lower structure. In 91 settled defects of a random sample, twelve further random starting structures at each charge that they held lowered the least energy at some Fermi level by over 0.1 eV in 11, in r²SCAN's first supercell. The median of those falls was 0.4 eV (17% of the gap), and the largest 1.9 eV. Counting unstable charges too, 27 of 424 states fell by over 0.1 eV. This record's values include no such further random structures.", "At a charge of −2, the stage with random starts replaced the search's earlier state, for a gain of under 0.5 eV. That earlier state may not have gone on to any larger supercell or hybrid, where it could be the lower. ", "To scale any error here, 0.1 eV is 1.3% of this crystal's gap in HSE06. The tests and other runs of ours that the methods' notes cite mostly used earlier builds of the programs."], "on r²SCAN": ["Aligned by the mean electrostatic potential, HSE06's valence-band top lies 0.89 eV below r²SCAN's, and its conduction-band bottom 0.30 eV above r²SCAN's, whose gap is 6.60 eV with the supercell's settings. Unless it is said below, a deep level stays put while those edges move, so its depth changes by that edge's shift.", "With r²SCAN, VASP also relaxed the states that are stable or nearly so in a larger supercell, of 162 atoms whose images lie 13.8 Å apart, and corrected them likewise. That changed their energies by +0.12 eV at +2, −0.09 eV at +1, −0.17 eV at 0, −0.22 eV at −1 and −0.50 eV at −2. The results include those changes, while the structures and the relaxation that follows a capture are the first cell's. Any other charge takes the change of the nearest one that was repeated. Counting from the valence-band top, the first cell alone gave (+2/+1) at 1.31 eV; (+1/0) at 2.25 eV; (0/−2) at 7.42 eV. A still larger cell might move (+2/+1), (0/−2) and the formation energy by up to as much again, either way.", "The level (0/−2) takes more than one electron at once (negative U), and there the charge −1 lies 0.63 eV higher.", "At a charge of 0, it has 2 Si at 2.17 to 2.20 Å, where O had 2 Si at 1.61 Å, and lies 0.7 Å off the site. At a charge of +1, with one unpaired electron and 73% of the atoms' spin on one Se, it has 2 Si at 2.29 Å, where O had 2 Si at 1.61 Å, and lies 0.8 Å off the site. At a charge of +2, with two unpaired electrons and 77% of the atoms' spin on one Se, it has 1 Si at 2.32 Å and 1 O at 2.83 Å, where O had 2 Si at 1.61 Å (of which 1 Si is now 3.20 Å away), and lies 0.8 Å off the site, and one Si atom has moved 1.4 Å away from the defect's site. At a charge of −2, it has 1 Si at 2.09 Å, where O had 2 Si at 1.61 Å (of which 1 Si is now 3.14 Å away), and lies 0.7 Å off the site, and one Si atom has moved 1.7 Å away from the defect's site.", "At a charge of +1 the defect can capture an electron from the conduction-band bottom, which frees 5.61 eV. The atoms then move, by 1.5 amu^½ Å in mass-weighted distance, and give 0.99 eV to phonons, so the emission peaks at 4.62 eV. Of that relaxation, 0.38 eV is the correction for the cell's size, mostly for the ions' polarisation beyond it. The motion and its forces are only those within the cell. By the forces that set off that motion, the phonons' mean energy is 85 meV, and so the Huang–Rhys factor is 12. That makes the band 0.68 eV wide at half its height in the cold, and 0.71 eV at 300 K. The two states' parabolas cross 5.4 eV up, which is the classical barrier to capture without light. Any error in HSE06's gap passes into these energies. Stiff modes rule the phonons' mean energy, so the Huang–Rhys factor is a lower bound. In our tests of an earlier version of this method in GaN, emission peaks were 0.15 to 0.9 eV too low, or 4 to 26% of its gap.", "O₂ is taken as no richer than at 1000 K and 1 bar, and all else is at 0 K. With the Fermi level less than 0.99 eV above the valence-band top its energy is below zero, so it would form until it had pushed the Fermi level back.", "The supercell's shape and volume were held, and the strain around this Se reaches its images, so the formation energies may be too high or too low.", "The size correction reaches 1.6 eV in the first supercell, so the energy at a charge of +2 is less sure. HSE06 often makes so wide a gap too narrow, by a few tenths of an eV or, in the widest, by over 2 eV, so levels may lie further from one edge or both than is given, and one just inside the true gap may be missed. The edges' error also passes into the formation energies of charged states, and of those with a shallow or localised carrier.", "The chemical potentials rest on energies at 0 K in r²SCAN, by our DFT code, of the elements, the host and any competing phases, each relaxed within its symmetry and searched for lower magnetic states in small cells. Those phases were picked from lists of known and predicted crystals by earlier calculations and learned potentials' estimates, so one may have been missed. Unmeasured cells that seem to be only the host with a little of the guest weren't counted.", "The formation energy depends only on the difference between the two chemical potentials, and other pairs may give the same.", "Between the charges 0 and −2 this Se's Bader charge changes by only 0.01 e, so the carriers that make that difference probably lie mostly on the host's atoms."], "on HSE06": ["Our DFT code then relaxed the perfect cell and ten of the defect's structures in HSE06, on the same lattice. The perfect cell's atoms moved by up to 0.02 Å, which gained 0.04 eV, and the defect's structures were given the same moves beforehand. The valence-band top and the gap of 7.82 eV are HSE06's by our DFT code for the crystal's own cell, whose atoms were relaxed likewise, but on a k-mesh and with its symmetry kept. That widened the gap by 0.03 eV.", "At each structure's end our DFT code searched for a lower electronic state, with the net spin free. The atoms were held in that search, so it can miss a state that is lower only once they have moved. For the states that count it found none more than 0.03 eV lower.", "At a charge of +2 the defect was also relaxed from the structure and spin that it has in DD-RSH-CAM, which gave no clearly lower state that it holds tightly. At a charge of −2 the defect was also relaxed from the structure and spin that it has in DD-RSH-CAM, which gave no clearly lower state that it holds tightly. Last, this hybrid relaxed the defect straight from each supplied structure. At +2, −1 and −2 that gave the state that counts, whose gain on relaxing is from there.", "With r²SCAN, VASP also relaxed the states that are stable or nearly so in a larger supercell, of 162 atoms whose images lie 13.8 Å apart, and corrected them likewise. That changed their energies by +0.12 eV at +2, −0.09 eV at +1, −0.17 eV at 0, −0.22 eV at −1 and −0.50 eV at −2. HSE06 wasn't run in that cell, and its energies at those charges are given the same changes. A still larger cell might move a level by up to as much again, either way. Any other charge takes the change of the nearest one that was repeated.", "As the Fermi level rises through the gap, the defect's charge goes from +2 to +1, then 0, then −2. (+2/+1) lies 1.09 eV above the valence-band top and 6.74 eV below the conduction-band bottom. (+1/0) lies 2.12 eV above the valence-band top and 5.71 eV below the conduction-band bottom. (0/−2) lies 7.28 eV above the valence-band top and 0.54 eV below the conduction-band bottom. It takes more than one electron at once (negative U), and there the charge −1 lies 0.66 eV higher.", "Counting from the valence-band top, the study from r²SCAN's energies, in HSE06's gap of 7.79 eV on r²SCAN's structure, has (+2/+1) at 1.10 eV; (+1/0) at 2.18 eV; (0/−2) at 7.25 eV.", "At a charge of 0, it has 2 Si at 2.18 Å, where O had 2 Si at 1.61 Å, and lies 0.7 Å off the site. At a charge of +1, with one unpaired electron and 76% of the atoms' spin on one Se, it has 2 Si at 2.28 Å, where O had 2 Si at 1.61 Å, and lies 0.8 Å off the site. At a charge of +2, with two unpaired electrons and 79% of the atoms' spin on one Se, it has 1 Si at 2.33 Å and 1 O at 2.84 Å, where O had 2 Si at 1.61 Å (of which 1 Si is now 3.21 Å away), and lies 0.8 Å off the site, and one Si atom has moved 1.4 Å away from the defect's site. At a charge of −2, it has 1 Si at 2.09 Å, where O had 2 Si at 1.61 Å (of which 1 Si is now 3.16 Å away), and lies 0.6 Å off the site, and one Si atom has moved 1.7 Å away from the defect's site.", "The defect's own relaxation in HSE06 gained 2.08 eV at +2, 0.01 eV at +1, 0.01 eV at 0, 2.92 eV at −1 and 9.33 eV at −2.", "At a charge of +1 the defect can capture an electron from the conduction-band bottom, which frees 5.71 eV. The atoms then move, by 1.5 amu^½ Å in mass-weighted distance, and give 1.01 eV to phonons, so the emission peaks at 4.69 eV. Of that relaxation, 0.39 eV is the correction for the cell's size, mostly for the ions' polarisation beyond it. The motion and its forces are only those within the cell. By the forces that set off that motion, the phonons' mean energy is 87 meV, and so the Huang–Rhys factor is 12. That makes the band 0.70 eV wide at half its height in the cold, and 0.72 eV at 300 K. The two states' parabolas cross 5.4 eV up, which is the classical barrier to capture without light. Any error in HSE06's gap passes into these energies. Stiff modes rule the phonons' mean energy, so the Huang–Rhys factor is a lower bound. This hybrid's light, as it's calculated here, wasn't checked against measurement.", "HSE06 often makes so wide a gap too narrow, by a few tenths of an eV or, in the widest, by over 2 eV, so levels may lie further from one edge or both than is given, and one just inside the true gap may be missed."], "on DD-RSH-CAM": ["Our DFT code then relaxed the perfect cell and ten of the defect's structures in DD-RSH-CAM, on the same lattice. The perfect cell's atoms moved by up to 0.10 Å, which gained 1.10 eV, and the defect's structures were given the same moves beforehand. The valence-band top and the gap of 10.96 eV are DD-RSH-CAM's by our DFT code for the crystal's own cell, whose atoms were relaxed likewise, but on a k-mesh and with its symmetry kept. That widened the gap by 0.13 eV. DD-RSH-CAM's share of exact exchange falls from 100% at short range to 42% at long range, which is the inverse of the crystal's electronic permittivity, and is half way between at 0.3 Å.", "At each structure's end our DFT code searched for a lower electronic state, with the net spin free. The atoms were held in that search, so it can miss a state that is lower only once they have moved. For the states that count it found none more than 0.03 eV lower.", "At a charge of +2 the defect was also relaxed from the structure and spin that it has in HSE06, which gave no clearly lower state that it holds tightly. At a charge of −2 the defect was also relaxed from the structure and spin that it has in HSE06, which gave no clearly lower state that it holds tightly. Last, this hybrid relaxed the defect straight from each supplied structure. At +2, −1 and −2 that gave the state that counts, whose gain on relaxing is from there.", "With r²SCAN, VASP also relaxed the states that are stable or nearly so in a larger supercell, of 162 atoms whose images lie 13.8 Å apart, and corrected them likewise. That changed their energies by +0.12 eV at +2, −0.09 eV at +1, −0.17 eV at 0, −0.22 eV at −1 and −0.50 eV at −2. DD-RSH-CAM wasn't run in that cell, and its energies at those charges are given the same changes. A still larger cell might move a level by up to as much again, either way. Any other charge takes the change of the nearest one that was repeated. But the hybrid's state takes +0.33 eV at −2 instead, which is r²SCAN's change for another of its structures or spins.", "As the Fermi level rises through the gap, the defect's charge goes from +2 to +1, then 0, then −2. (+2/+1) lies 3.08 eV above the valence-band top and 7.89 eV below the conduction-band bottom. (+1/0) lies 4.04 eV above the valence-band top and 6.92 eV below the conduction-band bottom. (0/−2) lies 9.88 eV above the valence-band top and 1.09 eV below the conduction-band bottom. It takes more than one electron at once (negative U), and there the charge −1 lies 0.32 eV higher.", "Counting from the valence-band top, the study from r²SCAN's energies, in HSE06's gap of 7.8 eV, has (+2/+1) at 1.10 eV; (+1/0) at 2.18 eV; (0/−2) at 7.25 eV. That puts (+2/+1) 6.69 eV, (+1/0) 5.61 eV and (0/−2) 0.54 eV below HSE06's conduction-band bottom.", "At a charge of 0, it has 2 Si at 2.19 Å, where O had 2 Si at 1.59 Å, and lies 0.8 Å off the site. At a charge of +1, with one unpaired electron and 81% of the atoms' spin on one Se, it has 2 Si at 2.28 Å, where O had 2 Si at 1.59 Å, and lies 0.8 Å off the site. At a charge of +2, with two unpaired electrons and 83% of the atoms' spin on one Se, it has 1 Si at 2.32 Å, where O had 2 Si at 1.59 Å (of which 1 Si is now 3.24 Å away), and lies 0.8 Å off the site, and one Si atom has moved 1.5 Å away from the defect's site. At a charge of −2, it has 1 Si at 2.09 Å, where O had 2 Si at 1.59 Å (of which 1 Si is now 3.32 Å away), and lies 0.6 Å off the site, and one Si atom has moved 1.7 Å away from the defect's site.", "The defect's own relaxation in DD-RSH-CAM gained 2.47 eV at +2, 0.08 eV at +1, 0.09 eV at 0, 3.34 eV at −1 and 9.99 eV at −2.", "At a charge of +1 the defect can capture an electron from the conduction-band bottom, which frees 6.92 eV. The atoms then move, by 1.6 amu^½ Å in mass-weighted distance, and give 1.06 eV to phonons, so the emission peaks at 5.86 eV. Of that relaxation, 0.40 eV is the correction for the cell's size, mostly for the ions' polarisation beyond it. The motion and its forces are only those within the cell. By the forces that set off that motion, the phonons' mean energy is 91 meV, and so the Huang–Rhys factor is 12. That makes the band 0.73 eV wide at half its height in the cold, and 0.75 eV at 300 K. The two states' parabolas cross 8.1 eV up, which is the classical barrier to capture without light. Any error in DD-RSH-CAM's gap passes into these energies. Stiff modes rule the phonons' mean energy, so the Huang–Rhys factor is a lower bound. This hybrid's light, as it's calculated here, wasn't checked against measurement.", "In our tests on oxides of Zn, Cd or main-group metals, DD-RSH-CAM's gap was usually wider than the measured one, in nine of them by 0.7 eV on average. So this gap may be too wide, and levels may lie nearer one edge or both than is given."]}, "run_times": ["HSE06 single point, with a search for lower states, in our DFT code (72 atoms): 142 s on 8 vCPUs (AMD EPYC).", "HSE06 relaxation, with a search for lower states, in our DFT code, 6 runs (72 atoms): 133 to 869 s each on 8 vCPUs (AMD EPYC, Intel Xeon).", "HSE06 band edges of the host in our DFT code (9 atoms): 10 s on 16 vCPUs (AMD EPYC).", "HSE06 relaxation of the host's own cell in our DFT code (9 atoms): 19 s on 8 vCPUs (AMD EPYC).", "HSE06 band edges of the host in our DFT code (9 atoms): 29 s on 8 vCPUs (Intel Xeon).", "HSE06 relaxation, with a search for lower states, in our DFT code, 5 runs (72 atoms): 15 to 25 s each on one H200.", "DD-RSH-CAM single point, with a search for lower states, in our DFT code (72 atoms): 212 s on 8 vCPUs (AMD EPYC).", "DD-RSH-CAM relaxation, with a search for lower states, in our DFT code, 5 runs (72 atoms): 233 to 1,694 s each on 8 vCPUs (AMD EPYC, Intel Xeon).", "DD-RSH-CAM band edges of the host in our DFT code (9 atoms): 22 s on 16 vCPUs (AMD EPYC).", "DD-RSH-CAM relaxation of the host's own cell in our DFT code (9 atoms): 56 s on 8 vCPUs (AMD EPYC).", "DD-RSH-CAM band edges of the host in our DFT code (9 atoms): 30 s on 8 vCPUs (AMD EPYC).", "DD-RSH-CAM relaxation, with a search for lower states, in our DFT code, 6 runs (72 atoms): 22 to 46 s each on one H200.", "DD-RSH-CAM relaxation, with a search for lower states, in our DFT code, 2 runs (72 atoms): 20 to 25 s each on one H100.", "HSE06 relaxation, with a search for lower states, in our DFT code (72 atoms): 15 s on one H100.", "HSE06 single point, with a search for lower states, in our DFT code (72 atoms): 15 s on one H200.", "DD-RSH-CAM single point, with a search for lower states, in our DFT code (72 atoms): 19 s on one H200.", "HSE06 single point of a reference in our DFT code, 2 runs (2 to 3 atoms): 10 to 26 s each on 8 vCPUs (AMD EPYC).", "r²SCAN single point, with a search for lower states, in our DFT code, 5 runs (72 atoms): 26 to 94 s each on 8 vCPUs (AMD EPYC, Intel Xeon).", "r²SCAN single point of a reference in our DFT code, 2 runs (2 to 3 atoms): 4 to 9 s each on 8 vCPUs (AMD EPYC).", "G₀W₀ of the host in our DFT code (9 atoms): 6 s on 16 vCPUs (AMD EPYC).", "G₀W₀ of a doped supercell in our DFT code (72 atoms): 37 s on 16 vCPUs (AMD EPYC)."]}